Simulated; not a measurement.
{"formula": "C26H36N4O6", "space_group": "P-1", "property": "orbital make-up of the electronic states", "method": {"name": "r²SCAN+rVV10, with Löwdin's projections of the states", "program": "our DFT code", "known_error": "In our tests on 61 crystals, our DFT code and VASP agreed within 0.05 eV on a centre and 1 point on a share nine times in ten, but another choice of orbitals often changes a share by 10 to 60% of itself, and typically moves a centre by 0.1 eV, or by 0.3 for an early metal's d and 0.7 for a metal's p."}, "notes": ["Our DFT code projects the states on free atoms' orbitals, made orthogonal by Löwdin's method, and our own script averages over energy, so counts and shares are approximate.", "A shell's centre is the mean energy of the middle 80% of its filled states, over all its element's atoms, and its marks are the means around their 10% and 90% points. Its count includes its share of the bonds, so a formally empty shell has one too.", "What a shell has below the lowest energy that is counted, as in the 2s bands of N, O and F, is left out, so its count can be short.", "Energies are from the valence-band top, and states are counted down to −12 eV. A shell may have gaps between its marks, so its centre is a mean and needn't be a level. Weight in a distant band can pull a mark far out, and the centre too.", "The shares of the highest filled and the lowest empty state are means over any states that are degenerate with them. Those within 0.3 eV can differ, since a flatter band nearby can outweigh that state.", "The rest of the states lies in shells that aren't named, such as most elements' outer s, or in no orbital, as between the atoms.", "The remaining notes are on the crystal's structure and ground state.", "In a crystal of molecules, the gap in r²SCAN+rVV10 was typically 35 to 45% narrower than by G₀W₀ in our tests."], "values": {"filled_shells": {"C 2p": {"electrons_per_atom": 2.8, "centre_eV": -4.31, "lower_mark_eV": -8.7, "upper_mark_eV": -1.3}, "H 1s": {"electrons_per_atom": 0.7, "centre_eV": -4.68, "lower_mark_eV": -9.3, "upper_mark_eV": -1.6}, "O 2p": {"electrons_per_atom": 4.7, "centre_eV": -2.83, "lower_mark_eV": -7.0, "upper_mark_eV": -0.1}, "N 2p": {"electrons_per_atom": 3.7, "centre_eV": -4.26, "lower_mark_eV": -9.7, "upper_mark_eV": -0.3}}, "shares_within_0.3_eV_of_the_valence_band_top_percent": {"O 2p": 59, "C 2p": 18, "N 2p": 17, "H 1s": 3, "the rest": 3}, "shares_within_0.3_eV_of_the_conduction_band_bottom_percent": {"C 2p": 73, "N 2p": 16, "O 2p": 6, "H 1s": 1, "the rest": 4}, "shares_of_the_highest_filled_state_percent": {"O 2p": 81, "C 2p": 12, "N 2p": 3, "H 1s": 2, "the rest": 3}, "shares_of_the_lowest_empty_state_percent": {"C 2p": 68, "N 2p": 21, "O 2p": 5, "H 1s": 1, "the rest": 5}}, "structure": {"cell": {"a": 5.116, "b": 11.088, "c": 11.567, "alpha": 69.81, "beta": 79.05, "gamma": 77.31}, "sites": [["C", "2i", 0.014, 0.351, 0.2495], ["C", "2i", 0.0253, 0.9495, 0.176], ["C", "2i", 0.0407, 0.7206, 0.6266], ["C", "2i", 0.087, 0.0161, 0.0373], ["C", "2i", 0.1264, 0.6605, 0.8367], ["C", "2i", 0.2015, 0.9798, 0.2508], ["C", "2i", 0.2382, 0.7996, 0.5925], ["C", "2i", 0.3268, 0.8735, 0.4614], ["C", "2i", 0.368, 0.8051, 0.6856], ["C", "2i", 0.4332, 0.3459, 0.7922], ["C", "2i", 0.4344, 0.454, 0.5585], ["C", "2i", 0.436, 0.5657, 0.327], ["C", "2i", 0.4428, 0.6648, 0.0958], ["H", "2i", 0.0536, 0.1004, 0.5852], ["H", "2i", 0.0525, 0.8435, 0.1961], ["H", "2i", 0.0662, 0.2865, 0.4428], ["H", "2i", 0.0576, 0.1219, 0.0181], ["H", "2i", 0.0913, 0.6076, 0.9349], ["H", "2i", 0.159, 0.417, 0.2186], ["H", "2i", 0.1867, 0.0196, 0.7928], ["H", "2i", 0.1721, 0.0853, 0.2329], ["H", "2i", 0.2159, 0.3803, 0.809], ["H", "2i", 0.2184, 0.4925, 0.5733], ["H", "2i", 0.2205, 0.6052, 0.3412], ["H", "2i", 0.3002, 0.9858, 0.0071], ["H", "2i", 0.4153, 0.949, 0.2236], ["H", "2i", 0.4456, 0.4707, 0.3157], ["H", "2i", 0.4574, 0.7417, 0.9189], ["H", "2i", 0.4487, 0.2474, 0.7876], ["H", "2i", 0.445, 0.3598, 0.545], ["H", "2i", 0.5183, 0.8678, 0.6617], ["O", "2i", 0.2611, 0.6067, 0.1016], ["O", "2i", 0.4375, 0.1059, 0.571], ["O", "2i", 0.4508, 0.2578, 0.0096], ["N", "2i", 0.1409, 0.9127, 0.3827], ["N", "2i", 0.3123, 0.7382, 0.8051]], "relaxed_in": "r²SCAN+rVV10", "starting_structure": "a measured one from the Crystallography Open Database"}, "ground_state": {"method": "r²SCAN+rVV10", "program": "our DFT code", "energy_above_hull_meV_per_atom": 127, "magnetic_order": "none"}, "notes_on_the_results": {"notes": ["The remaining notes are on the crystal's structure and ground state.", "Its volume ends 7% smaller than in the measured structure from which it began. The calculation leaves out thermal and zero-point expansion."]}, "run_times": {"this_property": ["Our DFT code, r²SCAN+rVV10 single point with density of states (72 atoms, 45 k-points, 396-point k-mesh for the density of states): 3.0 min on 16 vCPUs (AMD EPYC)."]}}